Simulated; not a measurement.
{"formula": "BaRh4Sn6", "space_group": "I-42m", "property": "electric field gradients and quadrupole couplings", "method": {"name": "r²SCAN", "program": "dft", "known_error": "In our tests on 74 crystals, 83 quadrupole couplings of various elements lay typically 10% from the measured ones, and within 25% four times in five, though small ones can be far off."}, "notes": ["The gradients are for atoms at rest. Vzz is the tensor's principal value of largest size. A coupling is the size of eQVzz/h, for the isotope's tabulated quadrupole moment Q (Stone, IAEA, INDC(NDS)-0833, 2021). A site's number counts its element's sites in the structure's order.", "Spin–orbit coupling is left out, which can move the gradients at and beside Sn. In our tests it moved some heavy elements' by next to nothing, and Bi's in Bi₂Se₃ by over half."], "caution": "Some of these results are doubtful; see the notes after them.", "values": {"sites": {"Ba": {"Vzz_1e21_V_per_m2": 14.7, "asymmetry": 0.0, "Vzz_axis": "along c", "isotope": "137Ba", "quadrupole_coupling_size_MHz": 83.9, "highest_NQR_line_MHz": 42.0}, "Rh": {"Vzz_1e21_V_per_m2": -4.6, "asymmetry": 0.88}, "Sn1": {"Vzz_1e21_V_per_m2": 27.4, "asymmetry": 0.04}, "Sn2": {"Vzz_1e21_V_per_m2": -24.7, "asymmetry": 0.19}}}, "structure": {"cell": {"a": 7.083, "c": 9.674}, "sites": [["Ba", "2a", 0, 0, 0], ["Rh", "8i", 0.1728, 0.1728, 0.4152], ["Sn", "4c", 0, 0.5, 0], ["Sn", "8i", 0.1762, 0.1762, 0.6962]], "relaxed_in": "r²SCAN", "starting_structure": "a calculated one from the Open Quantum Materials Database"}, "ground_state": {"method": "r²SCAN", "program": "dft", "energy_above_hull_meV_per_atom": 0, "magnetic_order": "none"}, "notes_on_the_results": {"notes": ["At Rh, Sn1 and Sn2, a coarser mesh of k-points may change the gradient by up to a quarter, or by 0.04 × 10²¹ V/m² where it is small.", "Where the asymmetry is near 1, Vzz's sign and axis say little."]}, "run_times": {"this_property": ["r²SCAN single point with electric field gradients (11 atoms, 9×9×9 k-mesh): 11 s on 16 vCPUs (AMD EPYC).", "r²SCAN single point with electric field gradients (11 atoms, 7×7×7 k-mesh): 33 s on 4 vCPUs (AMD EPYC).", "Together these used 5.1 vCPU-minutes."]}}